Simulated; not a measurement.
{"title": "A matched pair for the selective deposition of Mo: MoO₂Cl₂, with SiMe₂Cl₂ as the inhibitor, on W(110) and on Si₃N₄", "precursor": "MoO₂Cl₂ [dichlorodioxomolybdenum]", "inhibitor": "SiMe₂Cl₂ [dichlorodimethylsilane]", "series": ["Selective deposition: each precursor, after SiMe₂Cl₂ [dichlorodimethylsilane], on two surfaces. The first is bare W(110), and the second is amorphous Si₃N₄ with 4.3 NH₂ and 4.3 NH per nm²"], "method": "Plane-wave PAW DFT, on periodic slabs. Learned potentials quenched any glass and proposed the poses and paths, and r²SCAN+rVV10 refined the lowest, so it gives the structures, bond lengths and charges. The other functionals' energies are single points on those structures, with hybrids only where the slab has a gap. A lower pose or path may exist, and only a few sorts of first reaction were searched. On a layer those were up to three sorts at what is left of the surface, and one attack on the inhibitor.", "known_errors": "Such calculations failed our test of whether they predict a measured selectivity. A kinetic rule, which we fixed beforehand, turned their energies into a call of growth on one surface, on the other, or with no selectivity. It was right for 22 of 50 published cases (44%), where always saying “no selectivity” is right for 25. Of the 25 selective cases it got 6 and had 3 backwards, and it called 9 of the other 25 selective. Where all the functionals agreed it was right for 19 of 38. On 24 further cases it got 11, as does that same guess. This tests the slabs, the energies and that rule together, and says nothing of any one energy's accuracy. The simpler comparisons of rates that are given here weren't tested themselves, and neither they nor the methods' agreement should be read as a forecast of whether or where a film grows. Each surface is one small, ideal patch, which is taken to stay as it is. A rate is that of the most reactive site that was found, however scarce, so a face with few such sites can seem as reactive as one with many. Steps, grain boundaries, dirt, later reactions, the precursor's decomposition in the gas and the growth of nuclei are left out, so a ratio of first steps' rates isn't a film's selectivity. This method's transition states missed our check against measurements: r²SCAN+rVV10 put 18 of 19, mostly of small molecules on silicon and metals, lower against the gas than experiments do, and was off by 0.38 eV on average (76% of their mean size, or 3.7 decades in a rate at 250 °C), and rev-vdW-DF2 by 0.30 eV (59%). A second check judged r²SCAN+rVV10's mean errors by pass marks that we fixed beforehand. Its measurements are mostly of small molecules, and its desorptions mostly of weakly bound ones, near 200 K. The 55 free-energy barriers to desorption from metals were 22% off, mostly too high, which passes, but is no better than guessing one value for all (rev-vdW-DF2 was 30% off, mostly too low, and misses). Without Au and Ag r²SCAN+rVV10's error is 32%, which would miss. The 31 on bare oxides and graphite were 18% off, which passes (rev-vdW-DF2 was 29% off, and misses). The 20 prefactors of desorption were 1.5 decades off, mostly too high, which only just passes, but is no better than guessing one value for all. The 16 free-energy barriers to a first reaction on metals were 26% off, mostly too low, which misses (rev-vdW-DF2 was 26% off, mostly too low, and misses). The 14 free-energy barriers to a layer's decomposition on metals were 51% off, mostly too high, which misses, and is no better than guessing one value for all (rev-vdW-DF2 was 50% off, and misses). The worst was four times too high, in a perfect layer that left its fragments no free site, and 3 more layers gave no value. The 10 chances that a precursor reacts at a collision were 4.2 decades off, too high in 8, which misses, and is no better than guessing one value for all (rev-vdW-DF2 was 4.0 decades off, too high in 8, and misses). About half of those references are our estimates from the dose that saturates a face, whereas the calculation is for its best site. The 12 chances that H₂ or CH₄ reacts at a collision with a metal were 1.6 decades off, too high in 12, which passes (rev-vdW-DF2 was 1.0 decades off, too high in 10, and passes). The 43 full layers' densities were 27% off, which misses. On metals the outcome was right for 42 of 43 molecules that react on heating, and 18 of 27 that leave whole, which misses. Another 5 of its slowest cases hadn't ended. No rate was checked for a precursor of Mo, Ru or Hf, on a native oxide, or for any precursor on a layer. The Si₃N₄ slab isn't in its lowest form. The values here count from the slab as it was prepared, unless they say otherwise.", "definitions": "Energies are electronic ones, in eV, with no zero-point term. A binding energy, a top and a reaction energy count from the surface and the molecule apart, and are negative where they lie lower. A reaction's top is its highest saddle, or what stands in for one, and its products may lie higher still. Its barrier is that top above the whole molecule's bound state, as it's given. No barrier was searched between that state and the gas or a path's start, so the desorption barrier is taken as the binding's size. A reaction's values are those of the site where its path was followed, and its product may lie lower at another. A table of the fastest reaction's rates takes each method's own fastest at each temperature. Where an earlier saddle is given, though, it does lie between the gas and the bound state, and the top is the highest after it. But on a layer each reaction's way in from the gas was followed too, and gives the top where it's the harder step. A layer's loss counts from the intact layer, with any co-reactant apart. It's that of one of the better-held molecules, so a weaker one may go sooner, and the last ones later. A method that has no value for it is given r²SCAN+rVV10's in the fates. Those and the uptakes are a freshly dosed layer's, before any co-reactant. A star marks what is bound to the surface, and ·H a molecule or ligand that has taken up a hydrogen.", "rates": {"about": "Rates are by transition-state theory, from each named method's energies on r²SCAN+rVV10's structures, with a value for each temperature. The spread is the range of the methods' logarithms. rev-vdW-DF2 and optB88-vdW are close kin, so their agreement shows little. Gases are ideal, with their translation, rigid rotation, symmetry number and spin. Calculated vibrations are r²SCAN+rVV10's harmonic ones, of the whole molecule and of the surface's light atoms that it engages. A small imaginary one counts as real, and any under 50 cm⁻¹ is raised to that. Vibrations from the clean face are r²SCAN+rVV10's harmonic ones for the same sort of state without the inhibitor, so they leave out any entropy that crowding takes. Estimated vibrations come from a rule of ours, which turns a gas's rigid motions into soft vibrations and is fitted to calculated ones, so their prefactors are only typical ones. On 919 calculated states, most of them outside that fit, it misses the free energy's thermal part by 12% on average (about 13-fold in a rate at 280 °C), and by far more with bulky ligands, so it's shifted to match a like calculated state where there is one. Every site is taken to cover 0.2 nm², to match the calculated one, to ignore its neighbours and to trap each molecule that strikes it while it's empty. Desorption follows from that by detailed balance. Where an earlier saddle lies between the gas and the bound molecule, desorption has to cross that too. “At once” marks a constant over kT/h, about 10¹³ s⁻¹, where this theory fails and no spread is given. A reaction's rate is how fast an unreacted site is converted for good, if that were its only reaction. A product can fall back until its by-product leaves, or until a further step uses it up, which is assumed to take a second. Only the time that a site spends unreacted is counted, so a rate can exceed that step's. A reaction with no barrier, whose product lies below the bound molecule, is taken straight from the gas, with no wait as that molecule, so its rate is an upper limit. A layer's group that leaves as a molecule counts as lost only once it's in the gas. The rate includes the wait for a molecule, so it can't exceed the collisions, and methods that all reach that limit may still differ on the barrier. Tunnelling, other conformers and a weakly bound molecule's free gliding are left out, so the spread isn't the whole error. These are single steps on an ideal face, and not rates of growth.", "celsius": [250, 400, 550], "pressures_Pa": {"precursor": 10, "inhibitor": 100}}, "surfaces": {"W(110)": {"is": "bare W(110)", "work_function_eV": {"r²SCAN+rVV10": 4.99}}, "Si₃N₄": {"is": "amorphous Si₃N₄ with 4.3 NH₂ and 4.3 NH per nm²", "note": "This is one patch of 1.2 nm² of one glass, whose sites differ from each other and from other patches'. Its top has tetrahedra that share an edge, which may be unusually reactive.", "slab's_band_edges_from_the_vacuum_eV": {"r²SCAN+rVV10": {"highest_filled": -4.53, "lowest_empty": -0.76}, "HSE06-D3(BJ)": {"highest_filled": -5.15, "lowest_empty": -0.75}}}}, "precursor_on_the_clean_surfaces": {"W(110)": {"cell": "1.13 nm², 64 atoms before the gas, 3×3 k-points and 540 eV", "doubts": ["Some of these results are doubtful; see the notes after them."], "whole_molecule": {"held_by": "3 bonds between its Mo and the face's W, 2 bonds between its O and the face's W and 4 bonds between its Cl and the face's W", "shortest_distances_Å": {"its Mo to the face's W": 2.45, "its O to the face's W": 1.96, "its Cl to the face's W": 2.56}, "its_most_stretched_bond": "Mo–Cl, by 20%", "bader_charge_of_the_bound_molecule_e": -2.01, "binding_energy_eV": {"r²SCAN+rVV10": -5.16, "rev-vdW-DF2": -4.6, "optB88-vdW": -4.55, "spread": "0.61 eV (12%)"}, "vibrations": "calculated", "desorption": {"log10_prefactor_per_second_at_400_C": 17.7, "log10_rate_constant_per_second": {"r²SCAN+rVV10": [-30.8, -20.0, -13.1], "rev-vdW-DF2": [-25.4, -15.7, -9.7], "optB88-vdW": [-24.9, -15.4, -9.3], "spread": [5.9, 4.6, 3.8]}}}, "fastest_reaction_by_r²SCAN+rVV10_at_400_C": {"equation": "MoO₂Cl₂ → MoO₂Cl* + Cl*", "doubts": ["Some of these results are doubtful; see the notes after them."], "sort": "scission of its Mo–Cl bond", "bader_charge_of_the_gas's_atoms_at_its_end_e": -1.77, "reaction_energy_eV": {"r²SCAN+rVV10": -5.53, "rev-vdW-DF2": -4.95, "optB88-vdW": -4.9, "spread": "0.63 eV (11%)"}, "vibrations": "calculated", "notes_on_the_results": {"doubts": ["No barrier was found on the path to its product, so its rate is an upper limit.", "Its reaction energy is that of a lower form of the product, to which no way was calculated."]}}, "other_reactions": [{"doubts": ["Some of these results are doubtful; see the notes after them."], "r²SCAN+rVV10": {"reaction_energy_eV": -6.31}, "notes_on_the_results": {"doubts": ["Another proposed path, which might be lower, came to nothing in DFT.", "One of its bonds parts where no saddle was located, so its saddle is that of another stage.", "Bonds other than its own changed too, and the energies include that.", "Its reaction energy is that of a lower form of the product, to which no way was calculated."]}}], "notes_on_the_results": {"doubts": ["The bound molecule has a bond far longer than in the gas (Mo–Cl, by 20%), so it's only loosely called whole."]}}, "Si₃N₄": "It isn't given here."}, "inhibitor_on_the_clean_surfaces": {"W(110)": {"cell": "1.13 nm², 64 atoms before the gas, 3×3 k-points and 510 eV", "whole_molecule": {"held_by": "2 bonds between its Cl and the face's W", "shortest_distances_Å": {"its Cl to the face's W": 2.73}, "bader_charge_of_the_bound_molecule_e": -0.06, "binding_energy_eV": {"r²SCAN+rVV10": -0.84, "rev-vdW-DF2": -0.68, "optB88-vdW": -0.72, "spread": "0.16 eV (19%)"}, "vibrations": "calculated", "desorption": {"log10_prefactor_per_second_at_400_C": 16.0, "log10_rate_constant_per_second": {"r²SCAN+rVV10": [9.2, 10.7, 11.7], "rev-vdW-DF2": [10.7, 11.9, 12.6], "optB88-vdW": [10.2, 11.6, 12.4], "spread": [1.5, 1.2, 0.9]}}}, "fastest_reaction_by_r²SCAN+rVV10_at_400_C": {"equation": "SiMe₂Cl₂ → SiC₂H₆* + Cl* + Cl*, in which further bonds part too", "doubts": ["Some of these results are doubtful; see the notes after them."], "sort": "scission of its Si–Cl bond", "lengths_at_its_top_Å": {"Si–Cl, parting": 2.16}, "bader_charge_of_the_gas's_atoms_at_its_end_e": -1.5, "reaction_energy_eV": {"r²SCAN+rVV10": -3.67, "rev-vdW-DF2": -3.18, "optB88-vdW": -2.98, "spread": "0.69 eV (19%)"}, "vibrations": "calculated", "log10_prefactor_per_second_at_400_C": 12.1, "notes_on_the_results": {"doubts": ["Bonds other than its own changed too, and the energies include that.", "Its reaction energy is that of a lower form of the product, to which no way was calculated."]}}, "other_reactions": [{"equation": "SiMe₂Cl₂ → SiC₂H₆* + Cl* + Cl*", "doubts": ["Some of these results are doubtful; see the notes after them."], "r²SCAN+rVV10": {"reaction_energy_eV": -3.71}, "notes_on_the_results": {"doubts": ["Its reaction energy is that of a lower form of the product, to which no way was calculated."]}}]}, "Si₃N₄": {"cell": "1.16 nm², 105 atoms before the gas, 1×1 k-points and 510 eV", "whole_molecule": {"held_by": "1 bond between its Si and the face's N and 4 hydrogen bonds between its Cl and the face's H", "shortest_distances_Å": {"its Si to the face's N": 1.84, "its Cl to the face's H": 2.4}, "its_most_stretched_bond": "Si–Cl, by 15%", "bader_charge_of_the_bound_molecule_e": -0.04, "binding_energy_eV": {"r²SCAN+rVV10": -0.58, "rev-vdW-DF2": -0.52, "optB88-vdW": -0.68, "HSE06-D3(BJ)": -0.78, "ωB97M-V": -0.69, "spread": "0.26 eV (45%)"}, "vibrations": "calculated", "desorption": {"log10_prefactor_per_second_at_400_C": 12.4, "log10_rate_constant_per_second": {"r²SCAN+rVV10": [6.6, 7.9, 8.7], "rev-vdW-DF2": [6.8, 8.1, 8.9], "optB88-vdW": [6.9, 8.1, 8.9], "HSE06-D3(BJ)": [6.1, 7.5, 8.4], "ωB97M-V": [6.3, 7.6, 8.5], "spread": [0.8, 0.6, 0.5]}}}, "fastest_reaction_by_r²SCAN+rVV10_at_400_C": {"equation": "N–H* + SiMe₂Cl₂ → N–SiMe₂Cl* + HCl", "sort": "exchange of its Cl with the face's N–H", "lengths_at_its_top_Å": {"N–H, parting": 1.44, "Si–Cl, parting": 3.31, "Si–N, forming": 1.74}, "earlier_saddle_on_the_way_to_the_bound_molecule_eV": {"r²SCAN+rVV10": 0.03, "rev-vdW-DF2": 0.06, "optB88-vdW": -0.1, "HSE06-D3(BJ)": -0.12, "ωB97M-V": -0.05, "spread": "0.18 eV"}, "reaction_energy_with_the_by_product_in_the_gas_eV": {"r²SCAN+rVV10": -0.2, "rev-vdW-DF2": -0.2, "optB88-vdW": -0.33, "HSE06-D3(BJ)": -0.39, "ωB97M-V": -0.32, "spread": "0.19 eV (95%)"}, "desorption_barrier_of_the_by_product_eV": {"r²SCAN+rVV10": 1.05, "rev-vdW-DF2": 0.95, "optB88-vdW": 1.01, "HSE06-D3(BJ)": 1.12, "ωB97M-V": 1.0, "spread": "0.17 eV (16%)"}, "vibrations": "calculated and estimated", "log10_prefactor_per_second_at_400_C": 13.6, "notes_on_the_results": {"doubts": ["Bonds other than its own changed too, and the energies include that.", "The bound molecule, or a like form of it, lies on its path, past a saddle at +0.03 eV in r²SCAN+rVV10. That saddle counts in the rate from the gas and in desorption, though another way in might be lower. The top that is given is the highest after it, and its vibrations are estimated.", "At its path's end the HCl has given its proton to another atom, so its desorption energy includes its forming again."]}}, "other_reactions": [{"equation": "SiMe₂Cl₂ → SiC₂H₆Cl* + Cl*", "r²SCAN+rVV10": {"reaction_energy_eV": -0.83}, "notes_on_the_results": {"doubts": ["At 400 °C its product mostly falls back."]}}]}}, "inhibitor_layers": {"W(110)": {"form": "a layer of SiC₂H₆ and Cl from SiMe₂Cl₂, held by Si–W bonds (SiMe₂Cl₂ → SiC₂H₆* + 2 Cl*)", "doubts": ["Some of these results are doubtful; see the notes after them."], "molecules_in_the_cell": 3, "molecules_per_nm2": 2.0, "height_Å": 4.5, "bonds_to_the_face_of_its_largest_fragment": {"Si–W": {"for_each_molecule": 3.0, "mean_Å": 2.66}, "C–W": {"for_each_molecule": 0.3, "mean_Å": 2.61}}, "share_of_the_face_hidden_from_above": 0.83, "widest_opening_from_above_Å": 2.4, "widest_opening_with_one_missing_Å": 4.2, "energy_of_adding_the_first_eV": {"r²SCAN+rVV10": -3.56, "rev-vdW-DF2": -3.16, "optB88-vdW": -3.0, "spread": "0.56 eV (16%)"}, "loss_by_heat": {"equation": "C₂H₆Si* → CH₃* + CH₃Si*", "doubts": ["Only the scission of one of each molecule's Si–C bonds was searched. Its other bonds may part far sooner.", "Some of these results are doubtful; see the notes after them."], "reaction_energy_eV": {"r²SCAN+rVV10": -0.12, "rev-vdW-DF2": -0.08, "optB88-vdW": -0.06, "spread": "0.06 eV (50%)"}, "vibrations": "calculated and estimated", "log10_rate_of_crossing_its_top_per_molecule_per_second": {"r²SCAN+rVV10": [9.1, 10.0, 10.6], "rev-vdW-DF2": [9.7, 10.5, 11.0], "optB88-vdW": [9.7, 10.5, 11.0], "spread": [0.6, 0.5, 0.4]}, "notes_on_the_results": {"doubts": ["By r²SCAN+rVV10 at 400 °C its product mostly falls back, so its rate of crossing is an upper limit on its decomposing by this path.", "In C₂H₆Si* → CH₃* + CH₃Si* nothing was followed to the gas. Its products lie where the path ended, which may be far above their lowest places. So the molecule may decompose nearly as fast as it crosses that top."]}}, "notes_on_the_results": {"doubts": ["The program warned of the cell with 2 molecules (density in vacuum).", "The program warned of the cell with 3 molecules (density in vacuum).", "The program warned of the cell with 4 molecules (density in vacuum).", "The program warned of the layer with a hole (density in vacuum)."]}}, "Si₃N₄": {"form": "a layer of SiC₂H₆Cl from SiMe₂Cl₂, held by Si–N bonds, in place of some of the face's H (SiMe₂Cl₂ + H* → SiC₂H₆Cl* + HCl)", "molecules_in_the_cell": 3, "molecules_per_nm2": 2.6, "height_Å": 3.3, "bonds_to_the_face": {"Si–N": {"for_each_molecule": 1.0, "mean_Å": 1.71}}, "share_of_the_face_hidden_from_above": 0.76, "widest_opening_from_above_Å": 4.3, "widest_opening_with_one_missing_Å": 4.8, "face's_protons_left_in_the_cell": {"N–H": 12}, "energy_of_adding_the_first_eV": {"r²SCAN+rVV10": -0.2, "rev-vdW-DF2": -0.19, "optB88-vdW": -0.33, "HSE06-D3(BJ)": -0.38, "ωB97M-V": -0.32, "spread": "0.19 eV (95%)"}, "loss_by_heat": {"equation": "C₂H₇ClNSi* + H* → C₂H₈ClNSi", "doubts": ["Some of these results are doubtful; see the notes after them."], "reaction_energy_with_the_by_product_in_the_gas_eV": {"r²SCAN+rVV10": 3.49, "rev-vdW-DF2": 3.16, "optB88-vdW": 3.45, "HSE06-D3(BJ)": 3.7, "ωB97M-V": 3.75, "spread": "0.59 eV (17%)"}, "vibrations": "calculated", "log10_rate_per_molecule_per_second": {"r²SCAN+rVV10": [-13.5, -6.3, -1.8], "rev-vdW-DF2": [-10.4, -3.9, -0.2], "optB88-vdW": [-13.1, -6.0, -1.5], "HSE06-D3(BJ)": [-15.6, -7.9, -3.1], "ωB97M-V": [-16.1, -8.3, -3.4], "spread": [5.7, 4.4, 3.2]}, "notes_on_the_results": {"doubts": ["The layer is crowded, in that its weakest molecule gains 0.4 eV less than a lone one in r²SCAN+rVV10. Any one molecule's loss can relieve that, so a fast loss may only thin the layer."]}}}}, "precursor_on_a_full_layer": {"W(110)": {"note": "These take the layer as given, though r²SCAN+rVV10 doesn't show it to stay at 250 or 400 or 550 °C.", "cell": "1.48 nm², with 117 atoms in the slab and its layer, 2×2 k-points and a cutoff of 540 eV", "doubts": ["Some of these results are doubtful; see the notes after them."], "not_searched": ["No further reaction was searched, since in the learned potential the precursor reacts freely with the face itself."], "whole_molecule": {"held_by": "bonding of its Mo to the face's W, bonding of its O to the face's W and bonding of its Cl to the face's W", "shortest_distances_Å": {"its Mo to the face's W": 2.68, "its O to the face's W": 1.95}, "height_of_its_Mo_above_the_undisturbed_layer's_highest_heavy_atom_Å": -1.6, "bader_charge_of_the_bound_molecule_e": -1.6, "binding_energy_eV": {"r²SCAN+rVV10": -3.11, "rev-vdW-DF2": -2.68, "optB88-vdW": -2.67, "spread": "0.44 eV (14%)"}, "vibrations": "estimated", "desorption": {"log10_prefactor_per_second_at_400_C": 18.0, "log10_rate_constant_per_second": {"r²SCAN+rVV10": [-10.8, -4.4, -0.3], "rev-vdW-DF2": [-6.6, -1.1, 2.4], "optB88-vdW": [-6.5, -1.0, 2.4], "spread": [4.3, 3.4, 2.7]}}}, "fastest_reaction_by_r²SCAN+rVV10_at_400_C": {"equation": "MoO₂Cl₂ → MoO₂Cl* + Cl*", "doubts": ["Some of these results are doubtful; see the notes after them."], "sort": "scission of its Mo–Cl bond", "lengths_at_its_top_Å": {"Mo–Cl, parting": 2.68}, "reaction_energy_eV": {"r²SCAN+rVV10": -3.83, "rev-vdW-DF2": -3.3, "optB88-vdW": -3.25, "spread": "0.58 eV (15%)"}, "vibrations": "from the clean face and estimated", "log10_prefactor_per_second_at_400_C": 13.2, "notes_on_the_results": {"doubts": ["The search moved inhibitors by up to 2.3 Å across the face, and the energies include that. No barrier to those moves was calculated, so the layer may block more than this shows."]}}, "notes_on_the_results": {"doubts": ["The search moved inhibitors by up to 2.3 Å across the face, and the energies include that. No barrier to those moves was calculated, so the layer may block more than this shows."]}}, "Si₃N₄": {"cell": "1.16 nm², with 132 atoms in the slab and its layer, 1×1 k-points and a cutoff of 540 eV", "whole_molecule": {"held_by": "bonding of its Mo to the face's N and hydrogen bonding of its Cl to the face's H", "shortest_distances_Å": {"its Cl to the face's H": 2.48, "its Mo to the face's N": 2.24}, "height_of_its_Mo_above_the_undisturbed_layer's_highest_heavy_atom_Å": -0.7, "bader_charge_of_the_bound_molecule_e": -0.24, "binding_energy_eV": {"r²SCAN+rVV10": -0.82, "rev-vdW-DF2": -0.55, "optB88-vdW": -0.77, "HSE06-D3(BJ)": -0.98, "spread": "0.43 eV (52%)"}, "vibrations": "estimated", "desorption": {"log10_prefactor_per_second_at_400_C": 18.8, "log10_rate_constant_per_second": {"r²SCAN+rVV10": [11.1, 12.8, "at once"], "rev-vdW-DF2": ["at once", "at once", "at once"], "optB88-vdW": [11.5, "at once", "at once"], "HSE06-D3(BJ)": [9.5, 11.6, 12.9]}}}, "fastest_reaction_by_r²SCAN+rVV10_at_400_C": {"equation": "N–H* + MoO₂Cl₂ → N–MoO₂Cl* + HCl", "sort": "exchange of its Cl with the face's N–H", "lengths_at_its_top_Å": {"N–H, parting": 1.66, "Mo–Cl, parting": 2.93, "Mo–N, forming": 2.03}, "reaction_energy_with_the_by_product_in_the_gas_eV": {"r²SCAN+rVV10": 0.33, "rev-vdW-DF2": 0.43, "optB88-vdW": 0.3, "HSE06-D3(BJ)": 0.12, "spread": "0.31 eV (94%)"}, "desorption_barrier_of_the_by_product_eV": {"r²SCAN+rVV10": 0.25, "rev-vdW-DF2": 0.18, "optB88-vdW": 0.25, "HSE06-D3(BJ)": 0.21, "spread": "0.07 eV (28%)"}, "vibrations": "calculated and estimated", "log10_prefactor_per_second_at_400_C": 13.2}, "other_reactions": [{"equation": "N–[C₂H₆ClSi]* + MoO₂Cl₂ → N–MoOCl₂(O[C₂H₆ClSi])*, where the inhibitor's group is in square brackets", "doubts": ["Some of these results are doubtful; see the notes after them."], "r²SCAN+rVV10": {"reaction_energy_eV": -0.65}, "notes_on_the_results": {"doubts": ["Its saddle wasn't followed down to the reactants and the products."]}}]}}, "precursor_on_a_layer_with_one_molecule_missing": {"W(110)": {"note": "These take the layer as given, though r²SCAN+rVV10 doesn't show it to stay at 250 or 400 or 550 °C.", "cell": "1.48 nm², with 106 atoms in the slab and its layer, 2×2 k-points and a cutoff of 540 eV", "not_searched": ["No further reaction was searched, since in the learned potential the precursor reacts freely with the face itself."], "whole_molecule": {"held_by": "bonding of its Mo to the face's W, bonding of its O to the face's W and bonding of its Cl to the face's W", "shortest_distances_Å": {"its O to the face's W": 2.06, "its Mo to the face's W": 2.44}, "height_of_its_Mo_above_the_undisturbed_layer's_highest_heavy_atom_Å": -1.5, "bader_charge_of_the_bound_molecule_e": -2.15, "binding_energy_eV": {"r²SCAN+rVV10": -5.02, "rev-vdW-DF2": -4.4, "optB88-vdW": -4.39, "spread": "0.63 eV (13%)"}, "vibrations": "estimated", "desorption": {"log10_prefactor_per_second_at_400_C": 18.0, "log10_rate_constant_per_second": {"r²SCAN+rVV10": [-29.2, -18.6, -12.0], "rev-vdW-DF2": [-23.2, -14.0, -8.2], "optB88-vdW": [-23.1, -13.9, -8.1], "spread": [6.1, 4.7, 3.9]}}}, "fastest_reaction_by_r²SCAN+rVV10_at_400_C": {"equation": "MoO₂Cl₂ → its products* (Mo–O parted)", "doubts": ["Some of these results are doubtful; see the notes after them."], "sort": "the reaction of a pose as DFT relaxed it", "reaction_energy_eV": {"r²SCAN+rVV10": -5.2, "rev-vdW-DF2": -4.58, "optB88-vdW": -4.58, "spread": "0.62 eV (12%)"}, "vibrations": "estimated", "notes_on_the_results": {"doubts": ["No barrier was found on the path to its product, so its rate is an upper limit.", "That nothing hinders its way from the gas is the learned potential's finding alone.", "The search moved inhibitors by up to 1.7 Å across the face, and the energies include that. No barrier to those moves was calculated, so the layer may block more than this shows."]}}, "other_reactions": [{"equation": "MoO₂Cl₂ → MoO₂Cl* + Cl*", "doubts": ["Some of these results are doubtful; see the notes after them."], "r²SCAN+rVV10": {"reaction_energy_eV": -4.54}, "notes_on_the_results": {"doubts": ["No barrier was found.", "At 400 °C its product mostly falls back.", "That nothing hinders its way from the gas is the learned potential's finding alone."]}}]}, "Si₃N₄": {"cell": "1.16 nm², with 123 atoms in the slab and its layer, 1×1 k-points and a cutoff of 540 eV", "whole_molecule": {"held_by": "bonding of its Mo to the face's N, hydrogen bonding of its Cl to the face's H and hydrogen bonding of its O to the face's H", "shortest_distances_Å": {"its O to the face's H": 2.05, "its Cl to the face's H": 2.4, "its Mo to the face's N": 2.25}, "height_of_its_Mo_above_the_undisturbed_layer's_highest_heavy_atom_Å": -0.6, "bader_charge_of_the_bound_molecule_e": -0.25, "binding_energy_eV": {"r²SCAN+rVV10": -1.28, "rev-vdW-DF2": -1.06, "optB88-vdW": -1.26, "HSE06-D3(BJ)": -1.48, "spread": "0.42 eV (33%)"}, "vibrations": "estimated", "desorption": {"log10_prefactor_per_second_at_400_C": 17.3, "log10_rate_constant_per_second": {"r²SCAN+rVV10": [6.3, 8.8, 10.3], "rev-vdW-DF2": [8.5, 10.4, 11.7], "optB88-vdW": [6.5, 8.9, 10.4], "HSE06-D3(BJ)": [4.4, 7.3, 9.1], "spread": [4.1, 3.1, 2.6]}}}, "other_reactions": [{"equation": "N–[C₂H₆ClSi]* + MoO₂Cl₂ → N–MoOCl₂(O[C₂H₆ClSi])*, where the inhibitor's group is in square brackets", "r²SCAN+rVV10": {"reaction_energy_eV": -0.78}}]}}, "comparison": {"about": "These are calculated steps on ideal slabs, and no forecast of whether or where a film grows, even where the methods agree. A rule that we built on such steps called 22 of 50 published cases of selective deposition rightly (44%), where always saying “no selectivity” gets 25. What follows comes from the same states as the rates above. The precursor's uptake is how often an empty site gains it for at least a second. Where the bound molecule stays that long, every collision is assumed to count, less any that a calculated saddle before that state turns back. Otherwise it's the collisions times the chance of its likeliest reaction that leaves its central atom there. It has a range where a product can fall back or carry that atom off, or where the whole molecule, if it ignored its neighbours, would fill most sites but leaves within a second, as the further step that uses that state up takes a second or no time. Where r²SCAN+rVV10 has a by-product leave within that second, its calculated exit is the further step, and gives no range. By our own criterion the inhibitor stays where a lone molecule takes the layer's form within 100 s at 100 Pa, and then can't return to the gas within a second. A form that loses an H to a metal, or an acidic one to a bare metallic nitride's N or a metal's adsorbed O (whose hop to the metal is assumed), stays instead unless it's over 0.2 eV uphill in free energy, with that H adsorbed or gone as H₂ at 0.1 Pa, and always where we lack the H's energy. The layer is then taken to be complete, unless heat removes one of its molecules, or takes one over the top of a scission on a metal (other than a β hydrogen's), within a second, which may only thin it, and the precursor then has no rate. Nor has it where a form that wouldn't last crosses such a top, or loses one of two fragments other than H, sooner than it returns to the gas. Otherwise, where no form stays the surface is taken to be clean, though a few molecules may still break there, and where only another form does, whose layer wasn't calculated, the precursor has no rate. A layer is full by our own cut-off on what a further molecule gains, and a missing molecule's site is as it was before the inhibitor came. Further bonds, cross-links and reactions of a molecule's leftover ligands are left out, and only a few sorts of loss were searched. A form that has given off a by-product is assumed not to return, though on a hydroxylated oxide it might, by taking a neighbouring OH's proton.", "the_inhibitor's_fate": {"W(110)": {"note": "These leave out a possible way of decomposing, which wasn't searched.", "r²SCAN+rVV10": ["thins or decomposes", "thins or decomposes", "thins or decomposes"], "rev-vdW-DF2": ["thins or decomposes", "thins or decomposes", "thins or decomposes"], "optB88-vdW": ["thins or decomposes", "thins or decomposes", "thins or decomposes"]}, "Si₃N₄": {"r²SCAN+rVV10": ["stays", "stays", "stays"], "rev-vdW-DF2": ["stays", "stays", "stays"], "optB88-vdW": ["stays", "stays", "stays"], "HSE06-D3(BJ)": ["stays", "stays", "stays"], "ωB97M-V": ["stays", "stays", "stays"]}}, "at_400_C": {"the inhibitor": "By r²SCAN+rVV10, on W(110) the inhibitor thins or decomposes, and on Si₃N₄ it stays. On W(110) heat breaks up a better-held molecule of the layer in very roughly 10^-10 s (C₂H₆Si* → CH₃* + CH₃Si*, -0.1 eV), though its fragments may rejoin. What that leaves can differ from the calculated gap. On Si₃N₄ each of its molecules keeps a reactive group on its Si, whose further reactions are left out. On Si₃N₄ no rate is given for the layer's loss by H₂."}}, "run_times": {"about": "Measured hours of all the calculations that this pair draws on, most of which other records share. A card is a GPU.", "programs": ["dft", "dft", "PET-MAD-S 1.6.0", "simple-dftd3 1.7"], "r²SCAN+rVV10": {"core_hours": 940.4}, "rev-vdW-DF2": {"core_hours": 122.04}, "optB88-vdW": {"core_hours": 108.15}, "HSE06-D3(BJ)": {"core_hours": 35.13, "card_hours": 0.01}, "ωB97M-V": {"core_hours": 79.57, "card_hours": 0.01}, "searches, and other runs": {"core_hours": 284.51, "card_hours": 0.15}}}